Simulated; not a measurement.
{"series": "B in place of the Ge on the dangling bonds in a stack of HfO₂ on Ge(001)", "what_changes": "the site", "about": "These values are gathered from the members' own records, and the series may have further members that aren't given here. A pair of members is compared in the methods that have both. The methods disagree on it if two put it in opposite orders, each by more than any stated margin, and it's otherwise too close to tell if one is within that margin. Signs are counted likewise. A percentage is null where the mean size is within the margin. Agreement between methods doesn't show that they're right.", "quantities": [{"quantity": "the energy that passivation takes up, in eV, with atoms exchanged with their elements and the Fermi level at mid-gap in Ge", "methods_and_checks": ["Plane-wave PAW DFT, with waves that fade out about a cutoff of 510 eV and end at 561, the one k-point (¼, ¼, ¼) and 0.01 eV of Gaussian smearing. The meta-GGA r²SCAN and the screened hybrid HSE06 each relaxed all the atoms, at a fixed lattice. The learned potential PET-MAD proposed the forms. Each defect is in its lowest held charge, and a group such as OH is whole unless a note says otherwise. A layer's band edges are calculated apart, in the same functional on a k-mesh, and lined up by the potential at its inner atoms. They are the bulk material's, and lack a thin layer's confinement, though a monolayer's are those of the lone sheet. A crystal's have r²SCAN's shift from spin–orbit coupling, which nothing else has, and a glass's lie in the tails of its bands. Against 10 measured activation energies of H₂'s reaction with dangling bonds and of the H's loss, with zero-point terms, HSE06 was 0.35 eV off on average (16% of their size). That missed our marks, but beat predicting no change between like cases. The others' mean misses were: HISS 0.36 eV (17%), r²SCAN 0.39 eV (18%). At the Si and Ge of a channel, its barriers counted from H₂ in the gas were on average 0.33 eV too low (21%), and its energies to free an H atom 0.48 eV too high (18%). Some of the measured barriers count from H₂ dissolved in the oxide, which could move that first error by 0.1 eV (6%) either way. Those are all in Si, SiGe, SiC or SiO₂, and no other material's, passivant's or step's energy was checked. r²SCAN's anharmonic X–H stretches were on average 2.6% from 12 measured ones, some of them on free surfaces. That failed our check, as it did no better between like cases than predicting no change. Against 10 measured levels of dangling bonds at Si and SiC under SiO₂, HSE06 was 0.58 eV off on average (28% of the gap). That failed our check, as it did no better between like cases than predicting no change. On Si its +1/0 levels were on average 0.31 eV too low (28%), and its 0/−1 levels 0.13 eV too high (12%). On SiC those of a C adatom over a second-layer C, which may not be the measured centre, were 2.01 eV too high (62%). Against 46 measured levels of main-group defects in bulk crystals, placed in the middle of such stacks' channels, HSE06 gave a value for 43, and was 0.13 eV off on average (7% of the gap). That missed our marks, but beat predicting no change between like cases. Against 24 measured levels of transition metals placed likewise, HSE06 was 0.18 eV off on average (13% of the gap). That passed our check. Against 9 measured levels in insulators, which are less surely assigned, HSE06 gave a value for 7, and was 0.54 eV off on average (8% of the insulator's calculated gap), mostly too low. That missed our marks, but beat predicting no change between like cases. Against 36 measured valence offsets at insulators, HSE06 was 0.73 eV off on average (36% of their size), mostly too low. That missed our marks, but beat predicting no change between like cases. HSE06's isotropic hyperfine couplings were a median of 22% from 9 measured ones. That missed our marks, but beat predicting no change between like cases. For HfO₂ on Ge(001), the HSE06 barrier for holes from Ge into amorphous HfO₂, as a mean over its interfaces, is 0.86 eV (32%) under the median of 6 laboratories' measurements, which span 0.6 eV. For HfO₂ on Ge(001), the HSE06 barrier for electrons from Ge into amorphous HfO₂, as a mean over its interfaces, is 1.05 eV (53%) over the median of 3 laboratories' measurements. "], "members": [{"member": "a dangling bond on Ge, backed by three Ge, at H107, 0.6 Å into the Ge from interface 2, the lower (001) face of Ge under HfO₂", "note": "At mid-gap HSE06 has the charge −1 when bare, and 0 with the passivant.", "HSE06": 1.45, "HISS": 1.4, "r²SCAN": 1.44}, {"member": "a dangling bond on Ge, backed by two Ge and one O, at H105, 0.3 Å into the Ge from interface 2, the lower (001) face of Ge under HfO₂", "note": "At mid-gap HSE06 has the charge −1 when bare, and 0 with the passivant. With the passivant: In HSE06's charge −2 the defect's rebonding has left Ge6 short of a bond, about 4 Å away and 0.7 Å into the Ge from interface 2, the lower (001) face of Ge under HfO₂. A carrier on such an atom counts as staying at the defect, but the place given and the model of the images don't follow it there. ", "HSE06": 0.15, "HISS": 0.06, "r²SCAN": 0.22}], "agreement": {"margin": 0.05, "all methods": {"on_each_member's_sign": {"agree": 2, "disagree": 0}, "on_each_pair's_order": {"agree": 1, "disagree": 0}}, "HISS against HSE06": {"on_each_member's_sign": {"agree": 2, "disagree": 0}, "on_each_pair's_order": {"agree": 1, "disagree": 0}, "mean_difference": -0.07, "mean_absolute_difference_as_percent_of_the_mean_size": 8.8, "mean_absolute_difference_in_changes_between_members_as_percent_of_their_mean_size": 3.1}, "r²SCAN against HSE06": {"on_each_member's_sign": {"agree": 2, "disagree": 0}, "on_each_pair's_order": {"agree": 1, "disagree": 0}, "mean_difference": 0.03, "mean_absolute_difference_as_percent_of_the_mean_size": 5.0, "mean_absolute_difference_in_changes_between_members_as_percent_of_their_mean_size": 6.2}}}, {"quantity": "the level 0/−1 with the passivant, in eV over the valence edge of Ge", "methods_and_checks": ["Plane-wave PAW DFT, with waves that fade out about a cutoff of 510 eV and end at 561, the one k-point (¼, ¼, ¼) and 0.01 eV of Gaussian smearing. The meta-GGA r²SCAN and the screened hybrid HSE06 each relaxed all the atoms, at a fixed lattice. The learned potential PET-MAD proposed the forms. Each defect is in its lowest held charge, and a group such as OH is whole unless a note says otherwise. A layer's band edges are calculated apart, in the same functional on a k-mesh, and lined up by the potential at its inner atoms. They are the bulk material's, and lack a thin layer's confinement, though a monolayer's are those of the lone sheet. A crystal's have r²SCAN's shift from spin–orbit coupling, which nothing else has, and a glass's lie in the tails of its bands. Against 10 measured activation energies of H₂'s reaction with dangling bonds and of the H's loss, with zero-point terms, HSE06 was 0.35 eV off on average (16% of their size). That missed our marks, but beat predicting no change between like cases. The others' mean misses were: HISS 0.36 eV (17%), r²SCAN 0.39 eV (18%). At the Si and Ge of a channel, its barriers counted from H₂ in the gas were on average 0.33 eV too low (21%), and its energies to free an H atom 0.48 eV too high (18%). Some of the measured barriers count from H₂ dissolved in the oxide, which could move that first error by 0.1 eV (6%) either way. Those are all in Si, SiGe, SiC or SiO₂, and no other material's, passivant's or step's energy was checked. r²SCAN's anharmonic X–H stretches were on average 2.6% from 12 measured ones, some of them on free surfaces. That failed our check, as it did no better between like cases than predicting no change. Against 10 measured levels of dangling bonds at Si and SiC under SiO₂, HSE06 was 0.58 eV off on average (28% of the gap). That failed our check, as it did no better between like cases than predicting no change. On Si its +1/0 levels were on average 0.31 eV too low (28%), and its 0/−1 levels 0.13 eV too high (12%). On SiC those of a C adatom over a second-layer C, which may not be the measured centre, were 2.01 eV too high (62%). Against 46 measured levels of main-group defects in bulk crystals, placed in the middle of such stacks' channels, HSE06 gave a value for 43, and was 0.13 eV off on average (7% of the gap). That missed our marks, but beat predicting no change between like cases. Against 24 measured levels of transition metals placed likewise, HSE06 was 0.18 eV off on average (13% of the gap). That passed our check. Against 9 measured levels in insulators, which are less surely assigned, HSE06 gave a value for 7, and was 0.54 eV off on average (8% of the insulator's calculated gap), mostly too low. That missed our marks, but beat predicting no change between like cases. Against 36 measured valence offsets at insulators, HSE06 was 0.73 eV off on average (36% of their size), mostly too low. That missed our marks, but beat predicting no change between like cases. HSE06's isotropic hyperfine couplings were a median of 22% from 9 measured ones. That missed our marks, but beat predicting no change between like cases. For HfO₂ on Ge(001), the HSE06 barrier for holes from Ge into amorphous HfO₂, as a mean over its interfaces, is 0.86 eV (32%) under the median of 6 laboratories' measurements, which span 0.6 eV. For HfO₂ on Ge(001), the HSE06 barrier for electrons from Ge into amorphous HfO₂, as a mean over its interfaces, is 1.05 eV (53%) over the median of 3 laboratories' measurements. "], "members": [{"member": "a dangling bond on Ge, backed by three Ge, at H107, 0.6 Å into the Ge from interface 2, the lower (001) face of Ge under HfO₂", "HSE06": 0.6, "HISS": 0.8, "TASK": 0.54, "r²SCAN": 0.34}, {"member": "a dangling bond on Ge, backed by two Ge and one O, at H105, 0.3 Å into the Ge from interface 2, the lower (001) face of Ge under HfO₂", "note": "In HSE06 these two charges are never the lowest together. With the passivant: In HSE06's charge −2 the defect's rebonding has left Ge6 short of a bond, about 4 Å away and 0.7 Å into the Ge from interface 2, the lower (001) face of Ge under HfO₂. A carrier on such an atom counts as staying at the defect, but the place given and the model of the images don't follow it there. ", "HSE06": 0.63, "HISS": 0.87, "TASK": 0.44, "r²SCAN": 0.34}], "agreement": {"margin": 0.05, "HISS against HSE06": {"on_each_member's_sign": {"agree": 2, "disagree": 0}, "on_each_pair's_order": {"agree": 0, "disagree": 0, "too_close_to_tell": 1}, "mean_difference": 0.22, "mean_absolute_difference_as_percent_of_the_mean_size": 35.8, "mean_absolute_difference_in_changes_between_members_as_percent_of_their_mean_size": null}, "TASK against HSE06": {"on_each_member's_sign": {"agree": 2, "disagree": 0}, "on_each_pair's_order": {"agree": 0, "disagree": 0, "too_close_to_tell": 1}, "mean_difference": -0.125, "mean_absolute_difference_as_percent_of_the_mean_size": 20.3, "mean_absolute_difference_in_changes_between_members_as_percent_of_their_mean_size": null}, "r²SCAN against HSE06": {"on_each_member's_sign": {"agree": 2, "disagree": 0}, "on_each_pair's_order": {"agree": 0, "disagree": 0, "too_close_to_tell": 1}, "mean_difference": -0.275, "mean_absolute_difference_as_percent_of_the_mean_size": 44.7, "mean_absolute_difference_in_changes_between_members_as_percent_of_their_mean_size": null}}}, {"quantity": "the level −1/−2 with the passivant, in eV over the valence edge of Ge", "methods_and_checks": ["Plane-wave PAW DFT, with waves that fade out about a cutoff of 510 eV and end at 561, the one k-point (¼, ¼, ¼) and 0.01 eV of Gaussian smearing. The meta-GGA r²SCAN and the screened hybrid HSE06 each relaxed all the atoms, at a fixed lattice. The learned potential PET-MAD proposed the forms. Each defect is in its lowest held charge, and a group such as OH is whole unless a note says otherwise. A layer's band edges are calculated apart, in the same functional on a k-mesh, and lined up by the potential at its inner atoms. They are the bulk material's, and lack a thin layer's confinement, though a monolayer's are those of the lone sheet. A crystal's have r²SCAN's shift from spin–orbit coupling, which nothing else has, and a glass's lie in the tails of its bands. Against 10 measured activation energies of H₂'s reaction with dangling bonds and of the H's loss, with zero-point terms, HSE06 was 0.35 eV off on average (16% of their size). That missed our marks, but beat predicting no change between like cases. The others' mean misses were: HISS 0.36 eV (17%), r²SCAN 0.39 eV (18%). At the Si and Ge of a channel, its barriers counted from H₂ in the gas were on average 0.33 eV too low (21%), and its energies to free an H atom 0.48 eV too high (18%). Some of the measured barriers count from H₂ dissolved in the oxide, which could move that first error by 0.1 eV (6%) either way. Those are all in Si, SiGe, SiC or SiO₂, and no other material's, passivant's or step's energy was checked. r²SCAN's anharmonic X–H stretches were on average 2.6% from 12 measured ones, some of them on free surfaces. That failed our check, as it did no better between like cases than predicting no change. Against 10 measured levels of dangling bonds at Si and SiC under SiO₂, HSE06 was 0.58 eV off on average (28% of the gap). That failed our check, as it did no better between like cases than predicting no change. On Si its +1/0 levels were on average 0.31 eV too low (28%), and its 0/−1 levels 0.13 eV too high (12%). On SiC those of a C adatom over a second-layer C, which may not be the measured centre, were 2.01 eV too high (62%). Against 46 measured levels of main-group defects in bulk crystals, placed in the middle of such stacks' channels, HSE06 gave a value for 43, and was 0.13 eV off on average (7% of the gap). That missed our marks, but beat predicting no change between like cases. Against 24 measured levels of transition metals placed likewise, HSE06 was 0.18 eV off on average (13% of the gap). That passed our check. Against 9 measured levels in insulators, which are less surely assigned, HSE06 gave a value for 7, and was 0.54 eV off on average (8% of the insulator's calculated gap), mostly too low. That missed our marks, but beat predicting no change between like cases. Against 36 measured valence offsets at insulators, HSE06 was 0.73 eV off on average (36% of their size), mostly too low. That missed our marks, but beat predicting no change between like cases. HSE06's isotropic hyperfine couplings were a median of 22% from 9 measured ones. That missed our marks, but beat predicting no change between like cases. For HfO₂ on Ge(001), the HSE06 barrier for holes from Ge into amorphous HfO₂, as a mean over its interfaces, is 0.86 eV (32%) under the median of 6 laboratories' measurements, which span 0.6 eV. For HfO₂ on Ge(001), the HSE06 barrier for electrons from Ge into amorphous HfO₂, as a mean over its interfaces, is 1.05 eV (53%) over the median of 3 laboratories' measurements. "], "members": [{"member": "a dangling bond on Ge, backed by three Ge, at H107, 0.6 Å into the Ge from interface 2, the lower (001) face of Ge under HfO₂"}, {"member": "a dangling bond on Ge, backed by two Ge and one O, at H105, 0.3 Å into the Ge from interface 2, the lower (001) face of Ge under HfO₂", "note": "In HSE06 these two charges are never the lowest together. With the passivant: In HSE06's charge −2 the defect's rebonding has left Ge6 short of a bond, about 4 Å away and 0.7 Å into the Ge from interface 2, the lower (001) face of Ge under HfO₂. A carrier on such an atom counts as staying at the defect, but the place given and the model of the images don't follow it there. ", "HSE06": 0.19, "HISS": 0.45, "TASK": 0.17, "r²SCAN": 0.05}]}]}